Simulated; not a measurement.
{"formula": "Sc6AlAs2", "space_group": "P-62m", "property": "a calculation that gave no result", "of": {"calculation": "the spins' linear response", "settings": {"transition": "Curie", "functional": "r2SCAN"}}, "method": {"name": "the spins' linear response, for the crystal as relaxed in r²SCAN", "program": "dft"}, "notes": ["The remaining notes are on the crystal's structure and ground state.", "r²SCAN can give a metal moments that are too large, or that the real one lacks, and can choose the wrong order."], "structure": {"cell": {"a": 7.292, "c": 4.111}, "sites": [["Sc", "3f", 0.4142, 0, 0], ["Sc", "3g", 0.7472, 0, 0.5], ["Al", "1a", 0, 0, 0], ["As", "2d", "1/3", "2/3", 0.5]], "relaxed_in": "r²SCAN", "starting_structure": "a calculated one from the Alexandria database"}, "ground_state": {"method": "r²SCAN", "program": "dft", "energy_above_hull_meV_per_atom": 49, "magnetic_order": "ferromagnetic"}, "notes_on_the_results": {"notes": ["The calculation in r²SCAN gave no ordering temperature. The response couldn't be completed, as happens where a moment dies on the finer mesh or the state is unstable, so there are no values."]}, "run_times": {"this_calculation": ["r²SCAN single point (9 atoms, 112 k-points, spin-polarised, light settings): 15 s on 4 vCPUs (Intel Xeon).", "r²SCAN single point with exchange couplings, stopped by an error (9 atoms, 588 k-points, spin-polarised): 65 s on 16 vCPUs (AMD EPYC).", "Together these used 18 vCPU-minutes."]}}